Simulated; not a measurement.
{"formula": "AuSbAs2", "space_group": "R3m", "property": "orbital make-up of the electronic states", "method": {"name": "r²SCAN, with Löwdin's projections of the states", "program": "our DFT code", "known_error": "In our tests on 61 crystals, our DFT code and VASP agreed within 0.05 eV on a centre and 1 point on a share nine times in ten, but another choice of orbitals often changes a share by 10 to 60% of itself, and typically moves a centre by 0.1 eV, or by 0.3 for an early metal's d and 0.7 for a metal's p."}, "notes": ["Our DFT code projects the states on free atoms' orbitals, made orthogonal by Löwdin's method, and our own script averages over energy, so counts and shares are approximate.", "A shell's centre is the mean energy of the middle 80% of its filled states, over all its element's atoms, and its marks are the means around their 10% and 90% points. Its count includes its share of the bonds, so a formally empty shell has one too.", "Energies are from the Fermi level, and states are counted down to −12 eV, or −17 for Sb 5s, Sb 5p, As 4s and As 4p. A shell may have gaps between its marks, so its centre is a mean and needn't be a level. Weight in a distant band can pull a mark far out, and the centre too.", "Densities of states are of both spins, and are converged to about 5%, except beside narrow peaks and in dips. Those at the Fermi level are averaged over about 0.1 eV, so beside a steep edge they take in its tail.", "The rest of the states lies in shells that aren't named, such as most elements' outer s, or in no orbital, as between the atoms. Most metals' empty p shells aren't projected on, so their neighbours' counts and shares take in part of that weight.", "These states are calculated without spin–orbit coupling, which would split Au 5d and Sb 5p."], "values": {"filled_shells": {"Au 5d": {"electrons_per_atom": 9.5, "centre_eV": -4.96, "lower_mark_eV": -6.0, "upper_mark_eV": -3.4}, "Sb 5s": {"electrons_per_atom": 1.8, "centre_eV": -9.27, "lower_mark_eV": -12.1, "upper_mark_eV": -2.9}, "Sb 5p": {"electrons_per_atom": 3.2, "centre_eV": -3.62, "lower_mark_eV": -8.2, "upper_mark_eV": -0.6}, "As 4s": {"electrons_per_atom": 1.8, "centre_eV": -10.86, "lower_mark_eV": -13.5, "upper_mark_eV": -4.3}, "As 4p": {"electrons_per_atom": 3.3, "centre_eV": -3.65, "lower_mark_eV": -8.4, "upper_mark_eV": -0.8}}, "states_at_the_fermi_level_per_eV_per_atom": 0.4, "mean_states_per_eV_per_atom_in_ranges_from_the_fermi_level": {"−1.5 to 0 eV": 0.42, "−0.3 to 0 eV": 0.42, "0 to 0.3 eV": 0.42, "0 to 1.5 eV": 0.42}, "shares_at_the_fermi_level_percent": {"As 4p": 47, "Sb 5p": 31, "Au 5d": 7, "As 4s": 5, "Sb 5s": 2, "the rest": 8}, "states_at_the_fermi_level_per_eV_per_atom_of_its_element": {"Au 5d": 0.12, "Sb 5s": 0.036, "Sb 5p": 0.5, "As 4s": 0.042, "As 4p": 0.38}}, "structure": {"cell": {"a": 3.895, "c": 19.647}, "sites": [["Au", "3a", 0, 0, 0], ["Sb", "3a", 0, 0, 0.2469], ["As", "3a", 0, 0, 0.49], ["As", "3a", 0, 0, 0.7438]], "relaxed_in": "r²SCAN", "starting_structure": "a calculated one from the Alexandria database"}, "ground_state": {"method": "r²SCAN", "program": "our DFT code", "energy_above_hull_meV_per_atom": 126, "magnetic_order": "none"}, "notes_on_the_results": {"notes": ["Within 1.5 eV of the Fermi level the density of states, per eV and atom and averaged over about 0.1 eV, is highest (0.54) at the lower end of that range. Within 1.5 eV of the Fermi level it is lowest (0.35) at +1.40 eV.", "The remaining notes are on the crystal's structure and ground state.", "Another structure of this formula, one from Alexandria in space group C2/m, lies 91 meV per atom below the crystal."]}, "run_times": {"this_property": ["Our DFT code, r²SCAN single point with density of states (4 atoms, 11×11×11 k-mesh, 20×20×20 k-mesh for the density of states): 51 s on 16 vCPUs (Intel Xeon)."]}}